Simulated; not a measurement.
{"formula": "In2USnSe4", "space_group": "P2/m", "property": "effective masses", "method": {"name": "r²SCAN+rVV10 without spin–orbit coupling or phonons, as the bare bands' conductivity masses, averaged over each edge's carriers at 300 K", "program": "The DFT code and BoltzTraP2 26.3.1", "known_error": "Our tests don't cover masses that fail their checks, or that are from a gap under 0.1 eV."}, "notes": ["Carrier masses, by BoltzTraP2 on the DFT code's bands in r²SCAN+rVV10 without spin–orbit coupling, whose gap is 0.08 eV. They are averaged over the carriers in all of a band edge's valleys at 300 K, with one relaxation time. The figures in these notes are only a guide, and aren't given as values.", "In reality an actinide's 5f bands are much changed by spin–orbit coupling and by correlation, which are left out, so the figures for any edge that is made of them are only a rough guide.", "The remaining notes are on the crystal's structure and ground state.", "A partly filled 5f shell has several states in r²SCAN, and a calculation can end in one that is up to 0.1 eV per atom above the lowest, with another gap and another ranking of the magnetic orders. In our tests, r²SCAN's volumes for metals with moments on uranium ran from 4% too small to 7% too large.", "r²SCAN puts the filled 5f levels of uranium too high and the empty ones too low, so the real gap may be much wider than r²SCAN's.", "The ground state's two gaps alone don't show whether spin–orbit coupling has inverted the bands.", "r²SCAN+rVV10 can choose the wrong magnetic order, or give one to a crystal that really has none."], "caution": "Some of these results are doubtful; see the notes after them.", "structure": {"cell": {"a": 7.347, "b": 4.227, "c": 7.812, "beta": 107.64}, "sites": [["In", "1a", 0, 0, 0], ["In", "1e", 0.5, 0.5, 0], ["U", "1f", 0, 0.5, 0.5], ["Sn", "1g", 0.5, 0, 0.5], ["Se", "2m", 0.2257, 0, 0.714], ["Se", "2n", 0.2415, 0.5, 0.2828]], "relaxed_in": "r²SCAN+rVV10", "starting_structure": "a calculated one from the Alexandria database"}, "values": {"electron_mass_mₑ": null, "hole_mass_mₑ": null}, "ground_state": {"method": "r²SCAN+rVV10", "program": "dft", "energy_above_hull_meV_per_atom": 134, "magnetic_order": "antiferromagnetic"}, "notes_on_the_results": {"notes": ["Electrons: 2.48 mₑ along b, 2.70 at 16° from a and 18.7 at 16° from the normal to the ab plane, with a harmonic mean of 3.62. Their density-of-states mass, with all bands and valleys, is 3.22 mₑ. At the edge's own wavevector, the next band of its spin lies 0.22 eV higher. Among the states within 0.1 eV of the edge, that vertical distance falls to about 0.15 eV.", "Holes: 0.19 mₑ along b, 0.28 at 2° from [101] and 1.17 along [10−1], with a harmonic mean of 0.31. Their density-of-states mass, with all bands and valleys, is 0.41 mₑ. At the edge's own wavevector, the next band of its spin lies 0.48 eV lower. Among the states within 0.1 eV of the edge, that vertical distance falls to about 0.38 eV.", "The magnetic cell is twice as large as the crystal's primitive cell. That folds the bands, so the next band can be the same one, brought from another wavevector.", "With a gap under 0.1 eV the masses are unsure, since a slight error in the levels could close it, or change a light mass greatly.", "The remaining notes are on the crystal's structure and ground state.", "The ground state's moments on uranium are the spins alone, without the orbital moments that spin–orbit coupling brings. The real moments on uranium, and their order, may be quite different, and in many such metals they vanish."]}, "run_times": {"this_property": ["r²SCAN+rVV10 single point with band energies, 6 runs (16 atoms, 216 k-points, spin-polarised): from 1.9 min (bands at 39 k-points) to 4.2 min (bands at 257 k-points) on 16 vCPUs (Intel Xeon), summing to 18 min.", "BoltzTraP2, band interpolation and Boltzmann transport (16 atoms, 12 bands, 732 irreducible k-points): 23 s on 4 vCPUs (Intel Xeon).", "Together these used 4.8 vCPU-hours."]}}